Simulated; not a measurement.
{"formula": "Ba8AgAu2", "space_group": "C2/m", "property": "relaxed structure and formation energy", "method": {"name": "r²SCAN", "program": "dft", "known_error": "On alloys and other crystals with few anions or none in our tests, it missed measured formation enthalpies by 0.05 eV per atom and volumes by 1.5% on average. Its competing phases and elements may have used any of our builds. Put on one zero, their energies agreed within 0.13 meV per atom in nine of ten, but about one magnetic run in fifty ended in another state."}, "notes": ["A learned potential took the relaxation's first steps, and DFT finished it. No distortion of lower symmetry was looked for, except any that an order of spins or orbitals brings, so the crystal may be unstable against one.", "The values with spin–orbit coupling rest on a further run, with no atom moved and the spins started along c. All the others leave it out.", "The hull is built from a list of measured and predicted phases of these elements, in the same method. Most of those were relaxed by a learned potential and then loosely by DFT, which in a few left the potential's cell as it was.", "In our tests the cohesive energies of 22 transition metals missed by 0.4 eV per atom on average, and a compound carries its elements' errors in proportion.", "The states at the Fermi level are averaged over about 0.1 eV.", "A label such as Ba1 counts that element's sites, in the structure's order.", "The formation energy is relative to bcc Ba, fcc Ag and fcc Au.", "Our list of phases has no other structure of this formula, so none was compared.", "r²SCAN can give a metal moments that are too large, or that the real one lacks, and can choose the wrong order."], "caution": "Some of these results are doubtful; see the notes after them.", "structure": {"cell": {"a": 21.988, "b": 5.62, "c": 8.048, "beta": 99.57}, "sites": [["Ba", "4i", 0.0855, 0, 0.4102], ["Ba", "4i", 0.1698, 0, 0.9636], ["Ba", "4i", 0.285, 0, 0.6525], ["Ba", "4i", 0.45, 0, 0.1964], ["Ag", "2a", 0, 0, 0], ["Au", "4i", 0.2976, 0, 0.2531]], "relaxed_in": "r²SCAN", "before_relaxation": {"source": "a calculated one from the Alexandria database", "space_group": "C2/m", "cell": {"a": 21.691, "b": 5.7, "c": 8.141, "beta": 102.83}, "sites": [["Ba", "4i", 0.0902, 0, 0.4336], ["Ba", "4i", 0.1695, 0, 0.972], ["Ba", "4i", 0.2874, 0, 0.6624], ["Ba", "4i", 0.4573, 0, 0.2005], ["Ag", "2a", 0, 0, 0], ["Au", "4i", 0.306, 0, 0.2677]]}}, "values": {"formation_energy_eV_per_atom": -0.3, "energy_above_hull_meV_per_atom": 66, "cohesive_energy_eV_per_atom": 2.66, "band_gap_eV": 0.0, "states_at_fermi_level_per_eV_per_atom": 0.98, "unenhanced_sommerfeld_coefficient_mJ_per_K2_per_mol_of_atoms": 2.32, "density_g_per_cm3": 5.42, "volume_Å3_per_atom": 44.58, "magnetic_order": "ferromagnetic", "kind_of_order_is_decided_in_this_method": false, "net_moment_μB_per_formula_unit": 0.34, "formation_energy_with_spin_orbit_eV_per_atom": -0.303, "band_gap_with_spin_orbit_eV": 0.0, "states_at_fermi_level_with_spin_orbit_per_eV_per_atom": 1.01, "dimensions_of_bonding": 3, "is_polar": false, "nearest_neighbours_Å": {"Ba–Au": 3.27, "Ba–Ag": 3.49}, "neighbours": {"Ba1": "1 Ag at 3.52 Å, 10 Ba at 4.09 to 4.53 Å and 2 Au at 4.42 Å", "Ba2": "3 Au (1 at 3.34 and 2 at 3.45 Å), 1 Ag at 3.79 Å and 9 Ba at 3.85 to 4.53 Å", "Ba3": "3 Au (1 at 3.27 and 2 at 3.50 Å) and 8 Ba at 3.85 to 4.49 Å", "Ba4": "1 Au at 3.46 Å, 2 Ag at 3.49 Å and 7 Ba at 3.92 to 4.40 Å", "Ag": "8 Ba (4 at 3.49, 2 at 3.52 and 2 at 3.79 Å) [cube]", "Au": "7 Ba at 3.27 to 3.50 Å"}, "lowest_mixture_of_other_formulas": [{"formula": "Ba3Au", "space_group": "P6_322", "share_of_atoms": 0.727, "formation_energy_eV_per_atom": -0.436, "structure_is_from": "our own calculations"}, {"formula": "BaAg", "space_group": "Pnma", "share_of_atoms": 0.182, "formation_energy_eV_per_atom": -0.267, "structure_is_from": "the Materials Project"}, {"formula": "Ba", "share_of_atoms": 0.091}], "energy_above_that_mixture_meV_per_atom": 66}, "notes_on_the_results": {"notes": ["A rougher run with slight opposed spins ended close enough in energy to parallel spins that those may not be the lowest, so the kind of order isn't decided.", "In its magnetic order, a distortion shifts atoms by up to 0.07 Å, which is averaged out in the structure that is given."]}, "run_times": {"relaxation_and_ground_state": ["The learned potential PET-MAD, first guess at the structure, which DFT may not use (11 atoms): 14 s on 4 vCPUs (AMD EPYC).", "r²SCAN single point, 3 runs (11 atoms): from 20 s (80 k-points, light settings) to 55 s (24 k-points, spin-polarised) on 4 vCPUs (AMD EPYC), summing to 98 s.", "r²SCAN single point, 7 runs (spin-polarised, light settings): from 15 s (11 atoms, 80 k-points) to 52 s (22 atoms, 40 k-points) on 16 vCPUs (AMD EPYC), summing to 4.1 min.", "r²SCAN relaxation, 3 runs (11 atoms): from 20 s (200 k-points, 2 steps) to 4.6 min (200 k-points, spin-polarised, 5 steps) on 16 vCPUs (AMD EPYC), summing to 5.4 min.", "r²SCAN single point with band energies (11 atoms, 200 k-points, bands at 156 k-points, spin-polarised): 3.1 min on 16 vCPUs (AMD EPYC).", "r²SCAN single point with density of states (11 atoms, 48 k-points, 384-point k-mesh for the density of states, spin-polarised): 77 s on 16 vCPUs (AMD EPYC).", "r²SCAN+SOC single point with density of states (11 atoms, 48 k-points, 384-point k-mesh for the density of states): 4.9 min on 16 vCPUs (AMD EPYC).", "Together these used 5.1 vCPU-hours."]}}